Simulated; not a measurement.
{"material": "amorphous Zr₇₉La₂₁ oxynitride with 11% N", "nominal_atomic_percent": {"La": 7.51, "N": 7.07, "O": 57.17, "Zr": 28.25}, "how_its_cells_were_made": "The learned potential PET-MAD-S 1.6 cooled 6 melts of about 99 atoms (starting temperature 3500 to 4200 K) at 77 to 280 K/ps, with its pressure corrected to DFT's, to 45% of their starting temperature, and then to 300 K in a few ps. VASP, in r²SCAN+rVV10 without spin, then relaxed each glass's atoms and volume at 0 K. Springs kept the hot anions from pairing. So fast a quench leaves more disorder than a real glass has, and the composition may really crystallise or unmix.", "cell": "Number 3 of 6. One cell's values scatter about the glass's.", "atoms_in_the_cell": {"La": 9, "N": 7, "O": 59, "Zr": 28}, "structure": {"method": "A learned potential's quench, last relaxed in r²SCAN+rVV10 by our DFT code.", "cubic_cell_side_angstrom": 11.243, "positions_angstrom": {"La": [[11.17, 6.25, 1.82], [2.24, 8.73, 0.44], [9.55, 6.81, 6.57], [8.26, 0.22, 2.37], [2.67, 0.92, 9.12], [9.01, 0.66, 9.25], [7.44, 3.64, 7.47], [3.59, 8.56, 7.94], [3.87, 0.68, 1.8]], "N": [[0.89, 2.19, 10.33], [10.52, 8.85, 5.51], [7.54, 8.45, 6.69], [1.9, 2.16, 1.7], [7.81, 9.36, 4.05], [8.42, 4.97, 5.6], [11.2, 5.32, 7.73]], "O": [[9.9, 1.58, 1.23], [7.43, 0.76, 11.21], [3.99, 8.88, 5.54], [3.07, 6.47, 5.03], [5.67, 10.81, 5.44], [10.3, 9.38, 2.32], [7.86, 11.17, 7.29], [6.03, 2.06, 6.43], [6.4, 7.35, 10.77], [1.43, 7.67, 7.1], [2.02, 4.9, 1.59], [7.89, 0.84, 4.57], [10.36, 11.09, 7.27], [3.7, 4.28, 3.31], [5.18, 8.7, 3.22], [3.73, 7.14, 1.83], [2.66, 5.62, 8.06], [5.84, 6.48, 4.74], [6.26, 5.93, 1.8], [2.61, 7.63, 9.79], [5.16, 4.52, 7.09], [4.49, 3.11, 0.87], [1.78, 10.04, 8.63], [5.65, 9.84, 8.86], [1.41, 10.74, 5.78], [7.16, 9.44, 1.31], [2.56, 4.03, 5.6], [9.55, 5.08, 0.3], [0.52, 2.55, 4.52], [8.46, 3.56, 3.24], [0.28, 7.52, 11.04], [3.77, 5.32, 10.91], [5.25, 6.98, 8.35], [8.22, 6.41, 9.01], [5.98, 3.75, 4.34], [6.32, 4.39, 9.69], [7.41, 3.61, 0.58], [11.23, 5.48, 4.91], [4.84, 0.72, 10.75], [10.58, 8.2, 8.65], [8.92, 6.46, 3.18], [4.59, 9.46, 0.44], [8.89, 7.51, 0.58], [6.64, 1.67, 8.92], [3.95, 1.28, 4.21], [3.85, 0.05, 7.26], [9.74, 2.56, 6.23], [2.13, 11.01, 0.26], [3.65, 3.12, 9.54], [1.0, 2.12, 7.61], [9.35, 2.98, 9.07], [10.52, 10.58, 10.8], [10.36, 0.05, 4.39], [8.07, 9.51, 9.79], [1.3, 7.92, 3.01], [0.95, 4.83, 10.2], [6.11, 1.07, 2.45], [2.61, 10.05, 3.5], [10.92, 4.06, 2.61]], "Zr": [[1.53, 5.62, 6.26], [0.39, 9.47, 7.34], [0.53, 0.97, 0.57], [8.8, 10.37, 5.64], [4.35, 5.06, 1.59], [6.06, 1.64, 4.41], [6.19, 8.65, 5.1], [9.26, 3.45, 1.39], [0.06, 1.3, 6.02], [9.99, 3.86, 4.66], [6.01, 2.48, 10.76], [3.25, 7.98, 3.72], [0.33, 9.67, 4.03], [6.95, 8.02, 8.63], [5.94, 0.37, 7.45], [1.76, 3.51, 3.19], [11.23, 3.52, 8.77], [0.96, 6.61, 9.16], [4.39, 5.09, 8.93], [2.33, 3.62, 11.16], [7.66, 5.7, 10.87], [6.24, 10.41, 10.78], [3.49, 10.9, 5.27], [7.32, 5.27, 3.93], [9.86, 8.73, 10.52], [4.41, 4.82, 5.25], [8.65, 8.32, 2.5], [5.61, 7.98, 1.35]]}}, "density": {"method": "The volume that VASP's r²SCAN+rVV10 gave after the learned potential's quench.", "known_error": "It was 4% from the measured density (root mean square) in 45 oxide glasses and dense films.", "g_per_cm3": 5.66}, "thermal_conductivity": {"method": "Calculated by the harmonic theory of Allen and Feldman, in r²SCAN+rVV10 without spin, by our plane-wave PAW DFT code. That relaxed the cell's atoms again at its volume, to 0.003 eV/Å, and found its force constants by perturbation theory, at 500 eV and Γ. They were interpolated to 4×4×4 wavevectors, with the long-ranged forces of the Born charges. A mode's diffusivity sums its couplings to the others by the heat flux, and we gave that sum's delta function a Gaussian's standard deviation of 1 meV, which is four spacings of the lower half of the modes. The modes have Bose–Einstein statistics, and the structure is frozen at every temperature. Anharmonicity, the long free paths of sound waves, any electrons' heat and a film's interfaces are left out.", "known_error": "It usually reads low, and it failed its check on films. For about 55 bulk oxide glasses at room temperature, it gave a median 0.8 of the measured value, and 0.65 to 1.1 for eight in ten. About a quarter of those were measured as diffusivities, which we multiplied by our own heat capacities. For 19 oxide and nitride films the median was 0.8 too, but that range was 0.5 to 1.6, and it predicted the changes between one laboratory's films no better than assuming none. In–Zn and In–Ga–Zn oxides read 0.45 to 0.75, and no oxide of Hf or Zr could be checked. Other temperatures are nearly unchecked, and the cold values can be much lower still, as Si₃N₄'s was at 100 K.", "at_300_k_w_per_m_k": 0.866, "along_x_y_and_z_at_300_k_w_per_m_k": [0.887, 0.867, 0.844], "by_temperature_w_per_m_k": {"100 K": 0.44, "150 K": 0.611, "200 K": 0.729, "250 K": 0.81, "300 K": 0.866, "400 K": 0.933, "500 K": 0.969, "600 K": 0.991}}, "dielectric_response": {"method": "Perturbation theory in r²SCAN+rVV10 by our DFT code, on a shifted 2×2×2 mesh, with the ions' part from the harmonic modes at Γ. One soft mode can dominate that part in a cell.", "known_error": "These weren't themselves checked against measurements. In 356 oxide cells both constants were a median 2% above those of a method in VASP, whose static constant erred by about 25% against measured oxides. That one was 1.6 to 1.8 times too high for five of nine films with much La or Zr, and only 0.4 to 0.6 of the four highest measured constants, those of Nb₂O₅, SrTa₂O₆, LaLuO₃ and a bismuth borate.", "electronic_dielectric_constant": 4.85, "static_dielectric_constant": 24.6, "mean_born_charges_e": {"La": 4.3, "N": -3.2, "O": -2.64, "Zr": 4.98}}, "notes_on_the_results": {"remarks": ["1 of the 6 melts showed Bragg peaks at first, and ended amorphous only when cooled again, faster."]}, "run_times": ["r²SCAN+rVV10 relaxation, perturbation theory with a field and Allen–Feldman sums in our DFT code (103 atoms): 669 s on 16 vCPUs (AMD EPYC)."]}